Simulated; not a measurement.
{"formula": "MoS2", "space_group": "P6_3/mmc", "property": "point defect", "of": {"defect": "interstitial Al"}, "method": {"name": "HSE06 supercell at one k-point, with the atoms relaxed from where r²SCAN+rVV10 left them after a search in PBEsol, and corrected for its size, with r²SCAN+rVV10's changes of energy in a larger supercell of 114 atoms", "program": "VASP 6.6.1, with our DFT code for the band gap and the permittivities, and pydefect 0.10.1 for the correction", "known_error": "This sort of defect wasn't checked systematically, but donors' levels deeper than 0.1 eV were 0.3 eV from measured ones on average, and anion vacancies' 0.5 eV; those tests had no larger supercell and no relaxation in the hybrid. This method failed a later check on impurities of many sorts, though it would have passed without the cases in Ge. It missed 11 of 52 measured levels, and we allowed at most a fifth. With each missed one put at a band edge, it was off by 17% of the gap on average, and a guess of mid-gap by 24%. That leaves out 54 more, which it hadn't settled or hadn't been run for. Of the 33 in hosts other than Ge it missed 2, and was off by 9%, against that guess's 24%."}, "notes": ["Charges from +3 to +1 were calculated, in a supercell of 54 atoms whose images lie 9.5 Å apart. There, at one mean-value k-point, away from Γ, VASP relaxed ten defect structures with PBEsol, and then, with r²SCAN+rVV10, the best at each charge that the defect held. A relaxation stops, often at its first step in the second functional, once it is predicted to gain under 4 meV more in the first or 8 meV in the second, and that gain is counted. One that runs out of steps may have up to 50 meV left. The size correction (after Kumagai and Oba) uses a static permittivity of 5.8 to 14.8 by axis.", "Each charge's spin was chosen at a k-point that splits degenerate levels, and in PBEsol unless another came close there, so a higher one may be the true one. Only its likeliest places were calculated, so a lower one may have been missed. Only the nearest neighbours are listed, so longer bonds may be left out.", "A shallow level's depth isn't the hybrid's own, since the model takes its mass and permittivity from the study in r²SCAN."], "caution": "Some of these results are doubtful; see the notes after them.", "values": {"host_band_gap_eV": 1.45, "stable_charges": [3, 2, 1, 0], "further_charges_may_be_stable": true, "transition_levels": [{"charges": "+3/+2", "above_valence_band_eV": 0.15, "below_conduction_band_eV": 1.3}, {"charges": "+2/+1", "above_valence_band_eV": 0.47, "below_conduction_band_eV": 0.99}, {"charges": "+1/0", "above_valence_band_eV": 1.36, "below_conduction_band_eV": 0.09, "kind": "shallow donor"}], "capture_of_a_carrier": {"charge_before": 2, "captures": "electron", "zero_phonon_line_eV": 0.99, "relaxation_energy_eV": 0.03, "mean_phonon_energy_meV": null, "huang_rhys_factor": null, "classical_barrier_to_nonradiative_capture_eV": null, "emission_peak_if_radiative_eV": 0.96, "emission_width_at_300_K_eV": 0.09}}, "structure": {"cell": {"a": 3.173, "c": 12.435}, "sites": [["Mo", "2c", "1/3", "2/3", 0.25], ["S", "4f", "1/3", "2/3", 0.6249]], "relaxed_in": "r²SCAN+rVV10", "starting_structure": "a measured one from the Crystallography Open Database"}, "ground_state": {"method": "r²SCAN+rVV10", "program": "our DFT code", "energy_above_hull_meV_per_atom": 0, "magnetic_order": "none"}, "notes_on_the_results": {"notes": ["VASP then relaxed the perfect cell and three of the defect's structures in HSE06, on the same lattice but without dispersion forces. The perfect cell's atoms moved by up to 0.02 Å, which gained 0.19 eV, and the defect's structures were given the same moves beforehand. The valence-band top is the perfect cell's highest level, moved by r²SCAN's step from its k-point to the true top. The gap of 1.45 eV is HSE06's by our DFT code on r²SCAN's structure, less the 0.02 eV by which relaxing narrowed it at the cell's k-point.", "With r²SCAN+rVV10, VASP also relaxed the states that are stable or nearly so in a larger supercell, of 114 atoms whose images lie 13.8 Å apart, and corrected them likewise. That changed their energies by +0.54 eV at +3, +0.19 eV at +2 and −0.03 eV at +1. HSE06 wasn't run in that cell, and its energies at those charges are given the same changes. A still larger cell might move a level by up to as much again, either way.", "As the Fermi level rises through the gap, the defect's charge goes from +3 to +2, then +1, then 0. (+3/+2) lies 0.15 eV above the valence-band top and 1.30 eV below the conduction-band bottom. (+2/+1) lies 0.47 eV above the valence-band top and 0.99 eV below the conduction-band bottom. (+1/0) is shallow: no supercell had that charge, and a hydrogen-like model with a calculated band mass of 0.78 free-electron masses binds it by roughly 0.09 eV. No negative state was found to be stable in the gap.", "Counting from the valence-band top, the study from r²SCAN+rVV10's energies, in HSE06's gap of 1.47 eV on r²SCAN's structure, has (+3/+2) at 0.14 eV; (+2/+1) at 0.45 eV; (+1/0) shallow, about 0.09 eV from the conduction-band bottom by a hydrogen-like model.", "At a charge of +3, it has 6 S at 2.39 Å. At a charge of +2, with one unpaired electron and 81% of the atoms' spin on one Al and six Mo, it has 6 S at 2.42 Å. At a charge of +1, it has 6 S at 2.44 Å.", "The defect's own relaxation in HSE06 gained 0.01 eV at +3, 0.00 eV at +2 and 0.00 eV at +1.", "At a charge of +2 the defect can capture an electron from the conduction-band bottom, which frees 0.99 eV. The atoms then move, by 1.4 amu^½ Å in mass-weighted distance, and give 0.03 eV to phonons, so the emission peaks at 0.96 eV. They relax too little within the cell for the phonons' energy to be told from noise, but by a classical estimate the band is 0.09 eV wide at half its height at 300 K. As it came, that energy is 28 meV, for a Huang–Rhys factor of 1.0, which is only for information. The two states' parabolas cross 8.5 eV up, which is the classical barrier to capture without light. Any error in HSE06's gap passes into these energies. With so little relaxation the barrier can't be told from noise either. In our one test, HSE06 put the emission of C in GaN 0.6 eV too low.", "No run was made at a charge of 0, so a deeper state there isn't ruled out. No run was made at a negative charge, since the search stops where PBEsol shows no level of the defect's own for more electrons, so such a state isn't ruled out. That near the valence-band top, and at so high a charge, (+3/+2) may not lie in the gap at all, given the error of the correction for the cell's size.", "The functionals r²SCAN+rVV10, HSE06 and DD-RSH-CAM agree that this defect can turn positive (a donor level), and that it is stable at a charge of +3, +2, +1 and 0. A level counts here however deep it is, and needn't dope the crystal. Further charges may be stable in each. Of the levels that can be compared, (+3/+2) differs most: r²SCAN+rVV10, HSE06 and DD-RSH-CAM put it 10%, 10% and 7% of the way up their gaps, and differ by 3% of the gap. These results aren't independent: each hybrid starts from r²SCAN+rVV10's structures and spins and tries no other charge, and r²SCAN+rVV10 takes HSE06's band edges.", "Across a series of dopants between the atoms in this crystal, r²SCAN+rVV10 and HSE06 mostly agree on the trend of the levels that both give as values. Among 18 dopants, 64 pairs of those levels have the same charges and lie at least 5% of the gap apart in some functional, and both put 55 of these pairs in the same order. That leaves out any level that one of them doesn't settle, on which they may agree less. On whether a dopant can turn positive, negative, both or neither anywhere in the gap, they agree for 22 of the 23 whose stable charges both give. DD-RSH-CAM has too few of those levels to be compared.", "The remaining notes are on the crystal's structure and ground state.", "At its size, the gap in r²SCAN+rVV10 is typically 20 to 40% too narrow, by our tests, and can be under half the real one."]}, "run_times": {"this_property": ["Our DFT code, r²SCAN single point, 2 runs (6 atoms): 4 s (98 k-points) and 9 s (432 k-points) on 4 vCPUs (Intel Xeon).", "Our DFT code, r²SCAN single point with band energies, 4 runs (6 atoms): from 7 s (98 k-points, bands at 8 k-points) to 11 s (98 k-points, bands at 79 k-points) on 4 vCPUs (Intel Xeon), summing to 34 s.", "Our DFT code, HSE06 single point with band energies (6 atoms, 243 k-points, bands at 4 k-points): 47 s on 16 vCPUs (Intel Xeon).", "Our DFT code, r²SCAN DFPT Γ-point phonons, permittivity and Born charges with their ground state (6 atoms, 243 k-points, further k-points of its own for the field's response): 12 s on 16 vCPUs (Intel Xeon).", "pydefect, finite-size charge corrections, 21 runs: 2 to 3 s each on 4 vCPUs, summing to 49 s.", "Its runs, timed or not, include those on the perfect crystal, and the semilocal search for the defect's structures."]}}